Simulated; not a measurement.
{"material": "amorphous SiO₂/largely crystalline HfO₂ with an oxide layer of 50% Be and 50% Ra", "family": "dipole layers between amorphous silica and largely crystalline hafnia", "design": {"dopant": "Ra", "codopant": "Be", "share": 50}, "added_cations_1e14_per_cm2": {"Be": 3.63, "Ra": 3.63}, "method": "Learned potentials made this structure. NEP89 quenched the two films, and PET-MAD relaxed them, and then, with every mass set to 25 u, melted the middle of the stack at 5000 K, held it at 3200 K for 4.5 ps, cooled it to 1400 K in 9 ps and then to 100 K, and relaxed it. r²SCAN at 500 eV (PAW, Γ point, dipole correction) then relaxed it for up to 12 steps, towards 0.12 eV/Å. Atoms tagged 0 stayed where the potentials put them, and those tagged 2 moved as one body. The undoped stacks' and crystalline oxides' values were calculated beforehand in the DFT code, with the same PAW files. A threshold shift is the vacuum step of a blank, which is the same stack with a layer of HfO₂, less this stack's.", "check_against_measurements": "This method missed its check: for six elements, differences between mean shifts were 0.32 V off, where 0.25 was allowed and predicting no change gives 0.44. That supports a large change's direction, and not its size. The other quantities are unchecked. No measured shift was compared for Be. No measured shift was compared for Ra.", "limits": "There is no silicon channel, gate metal or fixed charge, and the layer was put at the interface by hand. The potentials have no explicit long-range electrostatics. PET-MAD's energies favour large dipoles more than r²SCAN's do, so it probably exaggerates differences between layers. The slab's free faces can set its gap. The melt's height is fixed by an assumed volume for each oxide, which the added thickness mostly repeats.", "note": "This is one small glass. Its step scatters from glass to glass by 0.6 to 1.2 V, depending on the layer, so only the mean of many is a prediction. A state's shares are as the DFT code divides it among the atoms, and another division would give other shares.", "zero_of_the_shifts": "The blank only adds HfO₂ to HfO₂, which should shift nothing, yet its vacuum step lies 0.26 ± 0.05 V from that of the stack with no layer, for an unknown cause. So the zero of these shifts is unsure by about that much, and those from the blank were mostly more negative than the measured ones.", "threshold_shift_of_all_cells_V": {"mean": -0.628, "standard_error": 0.077, "cells": 128, "mean_from_the_stack_with_no_layer": -0.363}, "r2SCAN": {"vacuum_step_hafnia_less_silica_eV": -0.253, "slab_gap_eV": 3.934, "highest_filled_state_shares": {"O": 0.93, "Si": 0.0, "Hf": 0.01, "Be": 0.04, "Ra": 0.02}, "lowest_empty_state_shares": {"O": 0.69, "Si": 0.16, "Hf": 0.03, "Be": 0.03, "Ra": 0.1}, "threshold_shift_V": -1.175, "largest_force_left_eV_per_angstrom": 0.206, "dopants": {"Be": {"effective_coordination_number": 3.16, "oxygen_bond_angstrom": 1.572, "share_of_its_oxygens_on_Si": 0.45, "share_of_its_oxygens_on_Hf": 0.55}, "Ra": {"effective_coordination_number": 6.69, "oxygen_bond_angstrom": 2.845, "share_of_its_oxygens_on_Si": 0.68, "share_of_its_oxygens_on_Hf": 0.56}}, "Si_O_Si_bridges": 41, "oxygens_on_one_Si": 14, "O_O_bonds": 0}, "structure_from_the_learned_potentials": {"cell_angstrom": [10.5, 10.5, 29.0], "elements": "O Si Si Si O O O Si O O O Si Si O Si O Si Si Si O Si O O Si O O O Si Si O O O O O Si O O Si O O Si O O O O Si O O Si O O O O Si O Si O O O Si Si O O Si O O O O O O O O O O O O O O O Hf O O O Hf O O O Hf O O Hf O Hf O O O O Hf O O O Hf O O Hf O O Hf Hf Hf O O O Hf O Hf O O O O O Hf Hf Hf Hf O O O Hf Hf O O Hf O O O Hf Hf Hf O Hf O O O O O O Be Ra Ra O Ra O O O Be O Be Be Ra", "tags": "0011110000011011100100011010011000111010011111001101010011111000110111101221211111121212122121112112222112212112212122121212211112221222112122211111111111111111", "positions_angstrom": [[3.377, 3.662, 6.032], [4.443, 4.417, 7.016], [7.259, 6.69, 9.145], [3.083, 10.402, 15.383], [6.723, 6.007, 10.505], [0.529, 6.014, 12.203], [4.053, 10.207, 8.481], [3.452, 9.07, 7.478], [10.32, 10.194, 5.846], [0.429, 7.787, 7.129], [9.6, 4.135, 7.344], [3.382, 9.05, 12.437], [4.232, 0.206, 10.02], [0.727, 4.237, 5.389], [7.352, 0.892, 14.27], [4.156, 1.802, 10.008], [0.781, 7.46, 11.576], [1.226, 7.245, 8.478], [0.24, 4.218, 8.462], [3.166, 4.612, 17.984], [5.361, 7.169, 6.961], [0.87, 9.965, 8.301], [9.397, 2.346, 5.355], [8.896, 8.852, 10.633], [0.737, 1.39, 10.143], [4.699, 8.564, 6.574], [6.39, 0.081, 13.18], [9.644, 3.925, 5.757], [10.428, 0.563, 8.976], [2.194, 7.971, 12.251], [9.266, 10.216, 9.79], [4.219, 6.012, 6.894], [7.773, 5.666, 7.988], [6.551, 6.678, 5.969], [0.88, 2.88, 10.787], [4.506, 10.336, 16.194], [10.29, 3.746, 9.92], [0.819, 9.331, 6.801], [8.249, 0.018, 15.236], [2.749, 7.837, 8.316], [1.814, 3.294, 6.235], [8.477, 7.699, 9.54], [0.57, 3.19, 12.329], [3.28, 9.458, 14.008], [5.578, 5.567, 12.981], [3.106, 3.406, 16.839], [6.019, 4.172, 6.624], [0.948, 5.666, 8.574], [6.178, 9.622, 11.886], [5.732, 10.38, 10.534], [9.992, 1.498, 7.723], [10.008, 8.475, 11.777], [1.41, 1.772, 5.825], [3.862, 3.369, 9.97], [2.364, 9.515, 6.35], [7.235, 5.285, 6.479], [5.436, 5.121, 15.852], [4.606, 2.759, 16.853], [0.879, 7.68, 9.977], [8.043, 3.502, 13.155], [6.115, 4.997, 11.589], [4.112, 3.984, 8.541], [5.928, 7.349, 8.489], [10.37, 1.303, 6.141], [4.851, 4.13, 11.0], [9.323, 4.435, 13.624], [1.483, 3.366, 7.833], [4.962, 8.586, 12.282], [3.234, 10.176, 11.232], [7.328, 3.872, 11.772], [2.371, 3.511, 10.57], [8.346, 4.826, 5.362], [10.187, 9.617, 17.948], [3.287, 5.291, 21.827], [10.286, 0.04, 21.824], [2.406, 3.993, 15.523], [6.786, 7.818, 21.637], [1.489, 1.404, 19.973], [8.341, 1.924, 13.364], [3.421, 8.354, 19.529], [5.058, 6.766, 19.982], [1.484, 9.109, 19.593], [6.928, 1.777, 17.86], [10.287, 3.817, 23.213], [5.231, 9.318, 19.662], [8.535, 2.523, 23.584], [8.541, 9.255, 19.774], [1.536, 1.153, 22.107], [7.592, 6.367, 14.675], [5.036, 7.775, 23.592], [3.287, 3.815, 23.21], [1.869, 9.822, 16.314], [5.038, 1.152, 22.107], [9.886, 6.999, 17.705], [1.585, 3.958, 20.104], [8.496, 1.434, 19.98], [3.285, 2.564, 21.624], [6.515, 3.418, 16.282], [5.009, 1.552, 19.795], [1.54, 4.963, 23.644], [3.286, 0.037, 21.821], [8.537, 6.409, 22.124], [1.536, 2.523, 23.578], [7.038, 3.986, 14.324], [10.338, 2.895, 19.545], [8.537, 10.22, 23.641], [10.287, 5.293, 21.831], [6.87, 8.116, 19.523], [10.286, 9.072, 23.22], [1.401, 0.198, 18.255], [4.937, 4.09, 19.741], [5.037, 2.522, 23.579], [10.279, 2.568, 21.626], [8.652, 5.438, 18.172], [5.037, 4.962, 23.642], [10.23, 8.035, 19.427], [10.278, 7.82, 21.638], [8.534, 7.776, 23.599], [1.396, 6.599, 19.842], [6.785, 2.566, 21.624], [0.095, 4.584, 18.302], [8.536, 1.156, 22.11], [6.737, 2.948, 19.576], [5.039, 6.404, 22.12], [6.788, 3.815, 23.212], [8.551, 4.393, 16.318], [8.545, 6.661, 19.955], [8.564, 3.94, 19.648], [5.203, 0.304, 18.106], [3.287, 9.071, 23.216], [6.789, 5.291, 21.829], [1.538, 10.218, 23.638], [8.564, 0.26, 18.345], [5.036, 10.218, 23.639], [1.534, 7.776, 23.591], [8.538, 4.964, 23.645], [5.024, 5.677, 18.275], [3.235, 2.96, 19.61], [6.787, 9.07, 23.218], [10.161, 1.631, 17.926], [1.537, 6.406, 22.121], [6.788, 0.038, 21.824], [3.284, 7.816, 21.636], [2.323, 2.254, 17.732], [3.72, 7.308, 17.826], [2.611, 1.327, 14.822], [6.272, 1.781, 15.051], [1.192, 5.195, 19.27], [6.51, 8.39, 15.525], [0.146, 2.329, 15.342], [7.586, 8.963, 11.58], [1.658, 6.894, 16.167], [6.89, 9.648, 17.858], [6.695, 4.397, 18.099], [3.338, 10.217, 18.526], [6.28, 5.494, 14.426], [6.78, 6.875, 17.928], [0.054, 4.658, 12.631], [8.428, 5.151, 14.936], [4.037, 2.947, 13.564]]}, "structure_after_r2SCAN": {"cell_angstrom": [10.5, 10.5, 29.0], "elements": "O Si Si Si O O O Si O O O Si Si O Si O Si Si Si O Si O O Si O O O Si Si O O O O O Si O O Si O O Si O O O O Si O O Si O O O O Si O Si O O O Si Si O O Si O O O O O O O O O O O O O O O Hf O O O Hf O O O Hf O O Hf O Hf O O O O Hf O O O Hf O O Hf O O Hf Hf Hf O O O Hf O Hf O O O O O Hf Hf Hf Hf O O O Hf Hf O O Hf O O O Hf Hf Hf O Hf O O O O O O Be Ra Ra O Ra O O O Be O Be Be Ra", "tags": "0011110000011011100100011010011000111010011111001101010011111000110111101221211111121212122121112112222112212112212122121212211112221222112122211111111111111111", "positions_angstrom": [[3.377, 3.662, 6.032], [4.443, 4.417, 7.016], [7.252, 6.683, 9.13], [2.683, 10.717, 15.156], [6.686, 5.906, 10.391], [0.378, 5.973, 12.113], [4.053, 10.207, 8.481], [3.452, 9.07, 7.478], [10.32, 10.194, 5.846], [0.429, 7.787, 7.129], [9.6, 4.135, 7.344], [3.182, 9.079, 12.417], [4.093, 0.209, 10.038], [0.727, 4.237, 5.389], [6.96, 1.062, 14.438], [3.835, 1.764, 9.874], [0.662, 7.439, 11.539], [1.226, 7.245, 8.478], [0.24, 4.218, 8.462], [2.484, 4.828, 17.893], [5.361, 7.169, 6.961], [0.87, 9.965, 8.301], [9.397, 2.346, 5.355], [8.789, 8.892, 10.624], [0.704, 1.412, 10.145], [4.699, 8.564, 6.574], [6.392, -0.13, 13.429], [9.644, 3.925, 5.757], [10.428, 0.563, 8.976], [2.08, 7.9, 12.228], [9.245, 10.226, 9.772], [4.219, 6.012, 6.894], [7.773, 5.666, 7.988], [6.551, 6.678, 5.969], [0.798, 2.909, 10.79], [4.014, 10.586, 16.089], [10.222, 3.745, 9.887], [0.819, 9.331, 6.801], [7.808, 0.516, 15.692], [2.749, 7.837, 8.316], [1.814, 3.294, 6.235], [8.434, 7.71, 9.543], [0.428, 3.218, 12.314], [2.934, 9.568, 13.935], [5.418, 5.687, 12.698], [2.414, 3.693, 16.694], [6.019, 4.172, 6.624], [0.948, 5.666, 8.574], [6.05, 9.666, 12.001], [5.541, 10.585, 10.762], [9.992, 1.498, 7.723], [9.887, 8.457, 11.762], [1.41, 1.772, 5.825], [3.747, 3.336, 9.937], [2.364, 9.515, 6.35], [7.235, 5.285, 6.479], [5.061, 5.448, 15.396], [3.934, 3.297, 16.363], [0.809, 7.703, 9.949], [7.835, 3.532, 13.153], [6.04, 4.919, 11.458], [4.112, 3.984, 8.541], [5.928, 7.349, 8.489], [10.37, 1.303, 6.141], [4.806, 3.961, 10.966], [9.126, 4.445, 13.607], [1.483, 3.366, 7.833], [4.788, 8.657, 12.35], [3.026, 10.062, 11.1], [7.266, 3.84, 11.694], [2.275, 3.598, 10.572], [8.346, 4.826, 5.362], [9.61, 9.808, 17.744], [2.619, 5.492, 21.684], [9.618, 0.241, 21.681], [1.538, 4.279, 15.489], [6.118, 8.02, 21.494], [0.863, 1.606, 19.811], [8.019, 1.95, 13.452], [2.752, 8.512, 19.39], [4.366, 6.942, 19.883], [0.836, 9.31, 19.447], [6.168, 1.958, 17.682], [9.619, 4.018, 23.07], [4.577, 9.472, 19.579], [7.867, 2.725, 23.441], [7.923, 9.488, 19.554], [0.868, 1.355, 21.964], [7.361, 6.578, 14.454], [4.368, 7.977, 23.449], [2.619, 4.017, 23.067], [1.33, 10.365, 16.041], [4.37, 1.354, 21.964], [9.172, 7.222, 17.618], [0.918, 4.141, 20.001], [7.829, 1.632, 19.746], [2.617, 2.766, 21.48], [5.916, 3.687, 16.061], [4.329, 1.727, 19.666], [0.872, 5.165, 23.501], [2.618, 0.239, 21.678], [7.868, 6.61, 21.981], [0.868, 2.724, 23.434], [6.782, 4.166, 14.182], [9.647, 3.083, 19.391], [7.869, 10.421, 23.498], [9.619, 5.494, 21.688], [6.26, 8.34, 19.39], [9.618, 9.274, 23.076], [0.81, 0.4, 18.085], [4.279, 4.261, 19.628], [4.369, 2.723, 23.436], [9.611, 2.77, 21.483], [7.969, 5.636, 18.079], [4.369, 5.164, 23.499], [9.573, 8.272, 19.295], [9.61, 8.021, 21.495], [7.866, 7.978, 23.456], [0.766, 6.803, 19.718], [6.117, 2.768, 21.481], [-0.581, 4.827, 18.259], [7.868, 1.358, 21.966], [6.084, 3.099, 19.402], [4.371, 6.606, 21.977], [6.12, 4.017, 23.069], [7.965, 4.62, 16.273], [7.88, 6.889, 19.855], [7.865, 4.141, 19.523], [4.592, 0.424, 18.03], [2.619, 9.273, 23.073], [6.121, 5.493, 21.686], [0.87, 10.42, 23.495], [7.956, 0.46, 17.99], [4.368, 10.42, 23.496], [0.866, 7.978, 23.448], [7.87, 5.166, 23.502], [4.354, 5.857, 18.244], [2.558, 3.158, 19.481], [6.119, 9.272, 23.075], [9.595, 1.849, 17.765], [0.869, 6.607, 21.978], [6.12, 0.24, 21.681], [2.616, 8.018, 21.492], [1.853, 2.412, 17.568], [3.086, 7.463, 17.693], [2.402, 1.584, 14.389], [5.749, 2.017, 14.829], [0.518, 5.387, 19.207], [5.758, 8.346, 15.479], [-0.162, 2.092, 15.081], [7.423, 9.051, 11.47], [0.863, 6.959, 16.223], [6.241, 9.772, 17.732], [5.995, 4.565, 17.926], [2.709, 10.316, 18.348], [6.072, 5.708, 14.132], [6.113, 7.022, 17.859], [-0.176, 4.659, 12.614], [8.024, 5.291, 14.862], [3.35, 3.81, 13.52]]}, "run_times": ["melt and quench of 2 cells with the learned potential PET-MAD, 64 runs (160 atoms): 2,158 to 6,108 s each on 4 vCPUs (AMD EPYC, Intel Xeon).", "r²SCAN relaxation, 128 runs (160 atoms): 242 to 1,417 s each on 16 vCPUs (AMD EPYC, Intel Xeon).", "HSE06 single point, 4 runs (160 atoms): 644 to 973 s each on 16 vCPUs (AMD EPYC, Intel Xeon)."]}